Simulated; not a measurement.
{"formula": "Cd3ZnS4", "space_group": "P-43m", "property": "phonon spectrum", "method": {"name": "harmonic phonons by finite displacements in r²SCAN", "program": "The DFT code for the forces and phonopy 4.13 for the interpolation, with our own scripts for the force constants and sums", "known_error": "In our tests of r²SCAN on insulators without moments, the highest optical frequency at Γ, without any longitudinal shift, was typically 1.3% from the measured one (91 crystals) and the entropy at 298 K 1.2% (62), with nine in ten within about 6 and 4%, but one soft polar mode was 30% too low."}, "notes": ["The force constants are from frozen waves at 5 distinct wavevectors, on a superlattice that is at least 16 Å across.", "The LO–TO splitting is from Born charges and ε∞ found by perturbation theory with r²SCAN.", "The optical frequencies at Γ are without the shift of the longitudinal modes.", "The sums over the modes are given whether or not the crystal survives to each temperature, and leave out anharmonicity and thermal expansion.", "An instability between the calculated wavevectors could be missed, as could a weak one to a uniform strain.", "The Debye temperature is that of a Debye spectrum with the same mean frequency, and can lie far from the usual one, which rests on the sound waves.", "The dispersion's lines are in the reciprocal axes of the conventional cell, and run from Γ up to the wave that doubles the primitive cell. A point with * is interpolated, which is least sure for the lowest branches, and can make a real mode imaginary. At ζ = 0 the longitudinal modes have their shift for that direction.", "The remaining notes are on the crystal's structure and ground state.", "The gap in r²SCAN is typically 20 to 30% too narrow, by our tests."], "structure": {"cell": {"a": 5.753}, "sites": [["Cd", "3c", 0, 0.5, 0.5], ["Zn", "1a", 0, 0, 0], ["S", "4e", 0.2365, 0.2365, 0.2365]], "relaxed_in": "r²SCAN", "starting_structure": "a calculated one from the Materials Project"}, "values": {"has_imaginary_modes": false, "highest_frequency_cm-1": 310, "optical_frequencies_at_gamma_cm-1": [55, 55, 55, 68, 68, 68, 165, 165, 165, 237, 237, 237, 278, 278, 278, 278, 278, 278, 294, 294, 299], "highest_longitudinal_frequency_at_gamma_cm-1": 307, "frequencies_at_zone_boundary_cm-1": {"R": [42, 42, 42, 45, 45, 54, 54, 54, 133, 158, 158, 158, 248, 248, 255, 255, 255, 262, 262, 262, 304, 304, 304, 310], "M": [48, 49, 54, 54, 72, 78, 78, 83, 121, 140, 141, 141, 243, 260, 260, 262, 268, 276, 276, 282, 301, 302, 302, 305], "X": [49, 49, 55, 55, 66, 73, 85, 85, 105, 122, 152, 152, 253, 253, 264, 264, 275, 282, 283, 283, 292, 300, 304, 305]}, "dispersion_cm-1": {"(ζ, 0, 0)": {"ζ = 0": [0, 0, 0, 55, 55, 55, 68, 68, 68, 165, 165, 165, 237, 237, 275, 278, 278, 278, 278, 278, 294, 294, 299, 307], "ζ = 1/8*": [15, 15, 31, 56, 56, 56, 70, 70, 70, 161, 163, 163, 239, 239, 276, 276, 276, 278, 280, 280, 294, 295, 300, 306], "ζ = 1/4*": [29, 29, 59, 59, 59, 60, 74, 75, 75, 150, 159, 159, 243, 243, 272, 272, 276, 278, 281, 281, 294, 298, 301, 305], "ζ = 3/8*": [42, 42, 58, 58, 64, 72, 82, 82, 90, 135, 154, 154, 249, 249, 267, 267, 276, 281, 283, 283, 293, 300, 303, 305], "ζ = 1/2": [49, 49, 55, 55, 66, 73, 85, 85, 105, 122, 152, 152, 253, 253, 264, 264, 275, 282, 283, 283, 292, 300, 304, 305]}, "(ζ, ζ, 0)": {"ζ = 0": [0, 0, 0, 55, 55, 55, 68, 68, 68, 165, 165, 165, 237, 237, 275, 278, 278, 278, 278, 278, 294, 294, 299, 307], "ζ = 1/8*": [14, 27, 45, 55, 58, 59, 68, 71, 74, 159, 160, 162, 239, 240, 274, 274, 277, 278, 280, 280, 295, 296, 300, 306], "ζ = 1/4*": [29, 49, 56, 63, 64, 68, 76, 78, 90, 144, 151, 155, 242, 249, 267, 270, 274, 278, 279, 284, 298, 299, 301, 305], "ζ = 3/8*": [42, 55, 58, 60, 67, 74, 78, 83, 113, 135, 143, 149, 245, 259, 261, 265, 268, 276, 276, 285, 300, 300, 301, 305], "ζ = 1/2": [48, 49, 54, 54, 72, 78, 78, 83, 121, 140, 141, 141, 243, 260, 260, 262, 268, 276, 276, 282, 301, 302, 302, 305]}, "(ζ, ζ, ζ)": {"ζ = 0": [0, 0, 0, 55, 55, 55, 68, 68, 68, 165, 165, 165, 237, 237, 275, 278, 278, 278, 278, 278, 294, 294, 299, 307], "ζ = 1/8*": [20, 20, 54, 59, 60, 60, 70, 70, 78, 156, 159, 159, 240, 240, 274, 274, 275, 278, 281, 281, 296, 296, 300, 307], "ζ = 1/4": [37, 37, 52, 61, 61, 74, 74, 81, 110, 141, 151, 151, 246, 246, 266, 266, 268, 278, 278, 280, 300, 300, 300, 308], "ζ = 3/8*": [45, 45, 46, 54, 54, 61, 61, 69, 129, 148, 154, 154, 248, 248, 259, 259, 259, 266, 266, 270, 303, 303, 303, 309], "ζ = 1/2": [42, 42, 42, 45, 45, 54, 54, 54, 133, 158, 158, 158, 248, 248, 255, 255, 255, 262, 262, 262, 304, 304, 304, 310]}}, "density_of_states": {"bin_width_cm-1": 20, "percent_of_modes": [0, 2, 14, 15, 4, 2, 3, 10, 0, 0, 0, 0, 9, 19, 9, 13]}, "mean_frequency_cm-1": 182, "mean_frequency_by_element_cm-1": {"Cd": 100, "Zn": 141, "S": 254}, "debye_temperature_of_the_mean_frequency_K": 349, "widest_gap_cm-1": 72, "branch_groups": [{"branches": 12, "range_cm-1": [0, 165], "kinetic_energy_percent": {"Cd": 67, "Zn": 21, "S": 12}}, {"branches": 8, "range_cm-1": [237, 286], "kinetic_energy_percent": {"S": 86}}, {"branches": 4, "range_cm-1": [292, 310], "kinetic_energy_percent": {"S": 91}}], "zero_point_energy_meV_per_atom": 33.8, "vibrational_free_energy_meV_per_atom": {"50 K": 33, "100 K": 28, "200 K": 7, "298 K": -24, "600 K": -161, "1000 K": -402}, "vibrational_entropy_J_per_K_mol_atoms": {"50 K": 5.5, "100 K": 13.2, "200 K": 25.8, "298 K": 34.6, "600 K": 51.3, "1000 K": 63.9}, "isochoric_heat_capacity_J_per_K_mol_atoms": {"50 K": 8.1, "100 K": 14.6, "200 K": 21.0, "298 K": 23.0, "600 K": 24.4, "1000 K": 24.8}, "isochoric_specific_heat_at_298_K_J_per_g_K": 0.347, "mean_on_site_force_constant_N_per_m": {"Cd": 97, "Zn": 97, "S": 131}, "rms_displacement_along_one_axis_at_298_K_Å": {"Cd": 0.128, "Zn": 0.12, "S": 0.112}, "rms_displacement_along_one_axis_at_0_K_Å": {"Cd": 0.046, "Zn": 0.049, "S": 0.052}}, "ground_state": {"method": "r²SCAN", "program": "dft", "energy_above_hull_meV_per_atom": 13, "magnetic_order": "none"}, "notes_on_the_results": {"notes": ["The zone's boundary is listed only where a wave doubles the cell. The softest mode there has 83% of its kinetic energy on Cd and 17% on S. Cd moves furthest."]}, "run_times": {"this_property": ["r²SCAN single point, 5 runs (8 atoms, 128 k-points): 11 to 20 s each on 4 vCPUs (AMD EPYC), summing to 88 s.", "r²SCAN single point, 16 runs: from 12 s (16 atoms, 64 k-points) to 37 s (32 atoms, 32 k-points) on 16 vCPUs (AMD EPYC), summing to 5.7 min.", "r²SCAN DFPT permittivity and Born charges with their ground state (8 atoms, 5×5×5 k-mesh, further k-points of its own for the field's response): 42 s on 4 vCPUs (AMD EPYC).", "phonopy, phonon spectrum and thermal properties from given force constants (8 atoms): 1 s on 4 vCPUs (Intel Xeon).", "phonopy, phonon density of states from given force constants (8 atoms): 1 s on 4 vCPUs (Intel Xeon).", "phonopy, phonon dispersion from given force constants (8 atoms): 1 s on 4 vCPUs (Intel Xeon).", "Together these used 1.7 vCPU-hours."]}}